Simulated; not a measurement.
{"formula": "Mg2Au5Al", "space_group": "Pbam", "property": "Bader charges", "method": {"name": "r²SCAN, with Bader's analysis of the density", "program": "our DFT code", "known_error": "In our tests on over 100 crystals, our DFT code's and VASP's mean charges of an element differed by 0.01 e in the median, and by about 0.3 e at most, in perchlorates, where our DFT code's match a calculation with all the electrons."}, "notes": ["Sites are numbered by element in the order of the structure's list, and are given only where an element's atoms differ by 0.05 e or more.", "A Bader charge is not an oxidation state: in a salt it's usually smaller, and in an alloy it also counts how the atoms share the space.", "Our own script averages the atoms' charges, and gives any maximum of the density on a bond between two like atoms of a non-metal or metalloid to those atoms.", "Electrons between the atoms, as in an electride, count as an atom's unless the density has a maximum there.", "The values leave out spin–orbit coupling."], "structure": {"cell": {"a": 5.628, "b": 11.144, "c": 4.337}, "sites": [["Mg", "4g", 0.1759, 0.1424, 0], ["Au", "2b", 0, 0, 0.5], ["Au", "4g", 0.183, 0.3994, 0], ["Au", "4h", 0.0656, 0.7374, 0.5], ["Al", "2d", 0, 0.5, 0.5]], "relaxed_in": "r²SCAN", "starting_structure": "a calculated one from the Alexandria database"}, "values": {"mean_charges_e": {"Mg": 1.64, "Au": -1.04, "Al": 1.92}, "charges_of_unlike_sites_e": {"Au1": -1.0, "Au2": -1.19, "Au3": -0.92}, "mean_basin_volumes_Å3": {"Mg": 5.5, "Au": 23.7, "Al": 6.7}}, "ground_state": {"method": "r²SCAN", "program": "our DFT code", "energy_above_hull_meV_per_atom": 6, "magnetic_order": "none"}, "run_times": {"this_property": ["Our DFT code, r²SCAN single point with Bader charges (16 atoms, 336 k-points): 22 s on 16 vCPUs (AMD EPYC)."]}}